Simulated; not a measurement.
{"subject": "Diffusion of one Mn adatom at a close-packed step of Pt(100)", "series": ["Adatoms at a close-packed step of Pt(100), in which the adatom changes", "Mn adatoms at a close-packed step of metals' fcc (100) faces, in which the substrate's metal changes"], "substrate": "The cell has Pt₈₀ and one adatom, in 11.10 × 12.72 Å at 84°, and is 23.7 Å high. It was cut from the fcc crystal (a = 3.926 Å in r²SCAN+rVV10), with close-packed rows along x, and its lowest 40 atoms are held. The slab is the vicinal (9 1 1) face, whose straight steps have no kinks and lie only four or five rows apart. The clean slab was relaxed in each semilocal method, also from one random shake, which found nothing lower by over 0.02 eV. No other reconstruction was tried, whatever the real face does.", "method": {"r²SCAN+rVV10": "Plane-wave PAW in the DFT code, with a cutoff of 570 eV (the middle of a smooth one), 3 × 3 k-points centred on Γ, Gaussian smearing of 0.15 eV extrapolated to zero, and a dipole correction. Spin is collinear, with a free moment. Each site and saddle is converged to 0.03 eV/Å on DFT's own forces, and each saddle's DFT curvature along its path is negative or nearly zero, unless a doubt says otherwise. Forces had an SCF tolerance of 1e-6 eV an atom, which is looser than the default. Each energy had the default, and the program's search for lower electronic states.", "PBEsol": "Converged in the same way at its own lattice constant (-0.2%), with a cutoff of 420 eV. Its points began at r²SCAN+rVV10's, and it had no search of its own for other sites or paths.", "RPBE": "Converged in the same way at its own lattice constant (+1.7%), with a cutoff of 420 eV. Its points began at r²SCAN+rVV10's, and it had no search of its own for other sites or paths.", "search": "The learned potential PET-OMat-S v1.0.0, corrected to this case's 53 r²SCAN+rVV10 points, proposed the structures. From 25 unlike places it found 4 sites and traced 6 paths between sites, and 1 exchange with one surface atom, of which DFT followed the lowest if it came within about 0.6 eV of the hops. Every energy here is DFT's, but which sites a saddle joins, and the stability of each point in other directions, rest on that corrected potential.", "left_out": "The energies have no zero-point or thermal part, and no spin–orbit coupling. The cell is neutral, and the surface has no defects but those named."}, "known_errors": ["Against 5 measured barriers along steps, r²SCAN+rVV10's median error is 35% (0.27 eV), and against 10 measured Ehrlich–Schwoebel barriers it is 0.15 eV (120% of their mean size), with 0.68 eV the worst. PBEsol's are 39% and 136%, and RPBE's 30% and 98%. Always guessing the median measured value would err by 18% and 0.05 eV (44%), so both miss our marks. It was noticed afterwards that one measured descent probably counts from a trap at the step's brink. Counted so, r²SCAN+rVV10's median error falls to 0.10 eV (85%), which still misses. Real steps have kinks, at which descent can be easier. On flat faces, mostly of metals, r²SCAN+rVV10's barriers have a median error of 26% against 87 measurements, which misses our mark of 20%.", "Against 26 measured adsorption energies of metal atoms, nearly all on metals, r²SCAN+rVV10's median error is 26% (0.53 eV; always guessing the measured median gives 15%), and it binds too strongly in 21. That misses our mark of 10%.", "A harder search from other starts, begun on another potential, was made for 7 random cases of this sort (1 slower one had not ended, and may do worse). It changed none of 27 barriers by over 0.03 eV, and 1 more had a value in only one of the searches. Rearranged structures are only met by chance, and it met one over 0.1 eV below the usual search's lowest in none of those cases.", "In 4 random cases at steps, one more layer with a finer k-mesh and more vacuum changed barriers by a mean of 0.02 eV (4% of their mean size) and at most 0.05 eV, and adsorption energies by a mean of 0.01 eV (1% or less of their mean size) and at most 0.01 eV. It changed one case's Ehrlich–Schwoebel barriers by more, from +0.09 to -0.06 eV by a hop, and from -0.07 to -0.16 by exchange. Wider terraces weren't tried. "], "meanings": "An adsorption energy is from the clean slab and the free atom, and is negative where the atom binds. The terrace's hop runs along the step, between the first and second rows behind the edge's own. A barrier for descending counts from the lowest site at the brink, or from the terrace's if the brink has none. An Ehrlich–Schwoebel barrier is the descent's saddle less that of the terrace's hop. In an exchange the adatom takes the place of an atom of the edge, and pushes it out to the step's foot. Exchange on the terrace and along the foot isn't covered, though on some (100) faces it is the terrace's easier move.", "doubts": ["Some of these results are doubtful; see the notes after them."], "energies_eV": {"barrier for hopping on the terrace": {"r²SCAN+rVV10": 0.887, "PBEsol": 0.954, "RPBE": 0.813}, "barrier for hopping along the step's foot": {"r²SCAN+rVV10": 0.572, "PBEsol": 0.65, "RPBE": 0.547}, "barrier for descending by a hop": {"r²SCAN+rVV10": 0.984, "PBEsol": 1.056, "RPBE": 0.865}, "Ehrlich–Schwoebel barrier, by a hop": {"r²SCAN+rVV10": 0.264, "PBEsol": 0.237, "RPBE": 0.178}, "barrier for descending by exchange": {"r²SCAN+rVV10": 0.893, "PBEsol": 0.921, "RPBE": 0.67}, "Ehrlich–Schwoebel barrier, by exchange": {"r²SCAN+rVV10": 0.173, "PBEsol": 0.102, "RPBE": -0.018}, "energy at the step's foot, from the terrace": {"r²SCAN+rVV10": -0.28, "PBEsol": -0.252, "RPBE": -0.205}, "adsorption energy at the step's foot": {"r²SCAN+rVV10": -5.201, "PBEsol": -5.345, "RPBE": -4.297}}, "agreement_between_methods": ["The barrier for hopping along the step's foot spans 0.103 eV among these 3 methods, or 17% of their mean size.", "The adsorption energy at the step's foot spans 1.048 eV among these 3 methods, or 21% of their mean size.", "Of descent by a hop and descent by exchange, descent by exchange is lower in r²SCAN+rVV10, PBEsol and RPBE."], "rates_per_second": {"about": "At 25, 100, 250 and 400 °C, for crossing one copy of that saddle from the site that its barrier counts from, by transition-state theory with no tunnelling or recrossing. Every method takes r²SCAN+rVV10's prefactors, which treat the adatom alone, on a held slab, as a quantum harmonic oscillator. The prefactors haven't been checked against measurements, and an error of 0.1 eV in a barrier changes a rate 49-fold at 25 °C and 5.6-fold at 400 °C.", "hopping on the terrace": {"prefactor": "4.1e12, 4.0e12, 4.0e12, 4.0e12 (from vibrations of 4.6, 4.6 and 5.8 THz at the site, and 4.6 and 6.6 THz across the saddle)", "r²SCAN+rVV10": "4.1e-3, 4.2e0, 1.1e4, 9.2e5", "PBEsol": "3.0e-4, 5.3e-1, 2.6e3, 2.9e5", "RPBE": "7.4e-2, 4.2e1, 5.9e4, 3.3e6", "fastest_over_slowest": "2.4e2, 80, 23, 11"}, "hopping along the step's foot": {"prefactor": "4.8e12, 4.8e12, 4.7e12, 4.7e12 (from vibrations of 4.2, 4.3 and 5.8 THz at the site, and 3.3 and 6.6 THz across the saddle)", "r²SCAN+rVV10": "1.0e3, 8.9e4, 1.5e7, 2.5e8", "PBEsol": "4.9e1, 7.9e3, 2.6e6, 6.4e7", "RPBE": "2.7e3, 1.9e5, 2.5e7, 3.8e8", "fastest_over_slowest": "55, 25, 9.8, 5.9"}, "descending by a hop": {"prefactor": "4.0e12, 4.0e12, 4.0e12, 4.0e12 (from vibrations of 4.3, 4.4 and 5.9 THz at the site, and 4.4 and 6.4 THz across the saddle)", "r²SCAN+rVV10": "9.3e-5, 2.0e-1, 1.3e3, 1.7e5", "PBEsol": "5.7e-6, 2.2e-2, 2.7e2, 4.9e4", "RPBE": "9.6e-3, 8.3e0, 1.8e4, 1.3e6", "fastest_over_slowest": "1.7e3, 3.8e2, 69, 27"}, "descending by exchange": {"prefactor": "4.1e12, 4.0e12, 4.0e12, 4.0e12 (assumed to be that for hopping on the terrace, so these rates may be tenfold off or more)", "r²SCAN+rVV10": "3.3e-3, 3.5e0, 1.0e4, 8.3e5", "PBEsol": "1.1e-3, 1.5e0, 5.4e3, 5.1e5", "RPBE": "1.9e1, 3.6e3, 1.4e6, 3.9e7", "fastest_over_slowest": "1.7e4, 2.5e3, 2.6e2, 76"}}, "sites_and_saddles_in_r²SCAN+rVV10": {"terrace site": {"nearest_neighbours_A": "2 Pt at 2.55, 2 Pt at 2.56", "distance_beyond_the_edge's_row_A": -4.08, "height_over_the_edge's_row_A": 1.74, "most_displaced_atom_of_the_slab": "Pt, by 0.10 Å", "adatom's_Bader_charge_e": 0.95, "adatom's_Hirshfeld_moment_muB": 4.46, "cell's_moment_muB": 0.34, "change_in_the_work_function_eV": -0.49, "atoms_around_the_adatom_A": "Mn 0.00 0.00 0.00; Pt -1.43 -1.19 -1.74; Pt 1.43 -1.19 -1.74; Pt 1.42 1.62 -1.37; Pt -1.42 1.63 -1.37; Pt 0.00 0.49 -3.46"}, "saddle on the terrace": {"energy_over_the_terrace_site_eV": 0.887, "nearest_neighbours_A": "2 Pt at 2.43", "distance_beyond_the_edge's_row_A": -4.07, "height_over_the_edge's_row_A": 2.06, "most_displaced_atom_of_the_slab": "Pt, by 0.12 Å", "adatom's_Bader_charge_e": 0.9, "adatom's_Hirshfeld_moment_muB": 4.68, "cell's_moment_muB": 0.99, "change_in_the_work_function_eV": -0.72, "adatom's_rough_share_of_the_motion_along_the_path": 0.96, "atoms_around_the_adatom_A": "Mn 0.00 0.00 0.00; Pt 0.00 -1.22 -2.10; Pt 0.00 1.73 -1.71; Pt -2.76 -1.11 -2.10; Pt 2.77 1.63 -1.74; Pt 2.77 -1.11 -2.10; Pt -2.76 1.63 -1.74; Pt -1.37 0.52 -3.80; Pt 1.38 0.52 -3.80"}, "site at the brink": {"energy_over_the_terrace_site_eV": 0.166, "nearest_neighbours_A": "2 Pt at 2.55, 2 Pt at 2.58", "distance_beyond_the_edge's_row_A": -1.34, "height_over_the_edge's_row_A": 1.71, "most_displaced_atom_of_the_slab": "Pt, by 0.10 Å", "adatom's_Bader_charge_e": 0.93, "adatom's_Hirshfeld_moment_muB": 4.48, "cell's_moment_muB": 3.9, "change_in_the_work_function_eV": -0.55, "atoms_around_the_adatom_A": "Mn 0.00 0.00 0.00; Pt 1.42 -1.16 -1.77; Pt -1.43 -1.16 -1.77; Pt 1.41 1.60 -1.44; Pt -1.42 1.60 -1.44; Pt -0.01 0.57 -3.50"}, "saddle of the descent by a hop": {"energy_over_the_terrace_site_eV": 1.15, "nearest_neighbours_A": "2 Pt at 2.43", "distance_beyond_the_edge's_row_A": 0.54, "height_over_the_edge's_row_A": 1.92, "most_displaced_atom_of_the_slab": "Pt, by 0.12 Å", "adatom's_Bader_charge_e": 0.83, "adatom's_Hirshfeld_moment_muB": 4.73, "cell's_moment_muB": 2.77, "change_in_the_work_function_eV": -0.83, "adatom's_rough_share_of_the_motion_along_the_path": 0.99, "atoms_around_the_adatom_A": "Mn 0.00 0.00 0.00; Pt -1.48 -0.23 -1.91; Pt 1.48 -0.23 -1.91; Pt 0.00 1.62 -3.29; Pt 1.39 -2.92 -2.33; Pt -1.39 -2.92 -2.33; Pt 0.00 -1.21 -3.99"}, "saddle of the descent by exchange": {"energy_over_the_terrace_site_eV": 1.06, "nearest_neighbours_A": "1 Pt at 2.43, 1 Pt at 2.46, 1 Pt at 2.51, 1 Pt at 2.74, 1 Pt at 2.81", "distance_beyond_the_edge's_row_A": -0.78, "height_over_the_edge's_row_A": 0.92, "most_displaced_atom_of_the_slab": "Pt, by 1.42 Å, with its neighbours 1 Mn at 2.43, 1 Pt at 2.54, 1 Pt at 2.67, 1 Pt at 2.70 Å", "adatom's_Bader_charge_e": 0.99, "adatom's_Hirshfeld_moment_muB": 4.21, "cell's_moment_muB": 4.25, "change_in_the_work_function_eV": -0.26, "adatom's_rough_share_of_the_motion_along_the_path": 0.53, "atoms_around_the_adatom_A": "Mn 0.00 0.00 0.00; Pt -1.22 2.09 -0.10; Pt -0.90 -1.99 -1.12; Pt 2.20 0.95 -0.74; Pt 0.54 -0.05 -2.69; Pt 1.91 -1.77 -1.06; Pt 0.59 2.69 -2.01; Pt -2.12 -0.07 -2.69; Pt -3.57 1.00 -0.74; Pt -3.60 -1.78 -1.13"}, "site at the step's foot": {"energy_over_the_terrace_site_eV": -0.28, "nearest_neighbours_A": "2 Pt at 2.58, 2 Pt at 2.63, 1 Pt at 2.80", "distance_beyond_the_edge's_row_A": 2.87, "height_over_the_edge's_row_A": 0.03, "most_displaced_atom_of_the_slab": "Pt, by 0.11 Å", "adatom's_Bader_charge_e": 1.0, "adatom's_Hirshfeld_moment_muB": 4.47, "cell's_moment_muB": 2.86, "change_in_the_work_function_eV": -0.33, "atoms_around_the_adatom_A": "Mn 0.00 0.00 0.00; Pt 1.46 -1.01 -1.87; Pt -1.46 -1.01 -1.87; Pt -1.40 1.69 -1.44; Pt 1.40 1.69 -1.44; Pt 0.00 -2.77 -0.43; Pt 0.00 0.52 -3.64; Pt 2.80 -2.85 -0.45; Pt -2.80 -2.85 -0.45"}, "saddle along the step's foot": {"energy_over_the_terrace_site_eV": 0.292, "nearest_neighbours_A": "1 Pt at 2.46, 1 Pt at 2.67, 1 Pt at 2.77, 1 Pt at 2.78", "distance_beyond_the_edge's_row_A": 2.46, "height_over_the_edge's_row_A": 0.4, "most_displaced_atom_of_the_slab": "Pt, by 0.29 Å", "adatom's_Bader_charge_e": 0.99, "adatom's_Hirshfeld_moment_muB": 4.61, "cell's_moment_muB": 3.06, "change_in_the_work_function_eV": -0.39, "adatom's_rough_share_of_the_motion_along_the_path": 0.97, "atoms_around_the_adatom_A": "Mn 0.00 0.00 0.00; Pt -0.01 -0.58 -2.39; Pt -0.01 2.08 -1.68; Pt 1.37 -2.29 -0.73; Pt -1.39 -2.29 -0.73; Pt 2.79 -0.48 -2.11; Pt -2.81 -0.48 -2.11; Pt 2.74 2.16 -1.83; Pt -2.76 2.16 -1.83"}}, "clean_surface": {"work_function_eV": {"r²SCAN+rVV10": 5.72, "PBEsol": 5.71, "RPBE": 5.43}}, "free_atom": {"moment_muB": {"r²SCAN+rVV10": 5.0, "PBEsol": 5.0, "RPBE": 5.0}}, "notes_on_the_results": {"doubts": ["For the clean slab, the program warned in r²SCAN+rVV10 that it couldn't rule out a lower magnetic state."]}, "run_times": ["r²SCAN+rVV10 relaxation of a bulk metal in the DFT code (1 atoms): 10 s on 8 vCPUs (AMD EPYC).", "r²SCAN+rVV10 relaxation of a clean slab (80 atoms): 2,589 s on 16 vCPUs (AMD EPYC).", "search for sites and paths on the learned potential PET-OMat-S v1.0.0 (81 atoms): 234 s on 8 vCPUs (AMD EPYC).", "r²SCAN+rVV10 single points that steer the search in the DFT code, 8 runs (81 atoms): 22 to 37 s each on one H100.", "search for sites and paths on the learned potential PET-OMat-S v1.0.0, corrected to the DFT points so far, 3 runs (81 atoms): 178 to 336 s each on 8 vCPUs (AMD EPYC).", "r²SCAN+rVV10 points that settle a minimum, and its search for lower states, in the DFT code, 4 runs (81 atoms): 59 to 137 s each on one H100.", "r²SCAN+rVV10 points that settle a saddle, and its search for lower states, in the DFT code, 5 runs (81 atoms): 79 to 370 s each on one H100.", "r²SCAN+rVV10 single point of a clean slab, with the search for lower states, in the DFT code (80 atoms): 2,770 s on 16 vCPUs (Intel Xeon 6975P-C).", "r²SCAN+rVV10 states of a free atom in the DFT code (1 atoms): 38 s on 8 vCPUs (AMD EPYC).", "r²SCAN+rVV10 single points for the adatom's vibrations in the DFT code, 6 runs (81 atoms): 56 to 65 s each on one H100.", "PBEsol relaxation of a bulk metal in the DFT code (1 atoms): 7 s on 8 vCPUs (AMD EPYC).", "PBEsol relaxation of a clean slab, 2 runs (80 atoms): 91 to 442 s each on 16 vCPUs (AMD EPYC, Intel Xeon).", "PBEsol single point of a clean slab, with the search for lower states, in the DFT code (80 atoms): 520 s on 16 vCPUs (Intel Xeon).", "PBEsol states of a free atom in the DFT code (1 atoms): 10 s on 8 vCPUs (AMD EPYC).", "PBEsol points that settle a minimum, and its search for lower states, in the DFT code, 3 runs (81 atoms): 31 to 46 s each on one H100.", "PBEsol points that settle a saddle, and its search for lower states, in the DFT code, 4 runs (81 atoms): 33 to 153 s each on one H100.", "RPBE relaxation of a bulk metal in the DFT code (1 atoms): 8 s on 8 vCPUs (AMD EPYC).", "RPBE relaxation of a clean slab, 2 runs (80 atoms): 91 to 524 s each on 16 vCPUs (Intel Xeon, Intel Xeon 6975P-C).", "RPBE single point of a clean slab, with the search for lower states, in the DFT code (80 atoms): 491 s on 16 vCPUs (Intel Xeon).", "RPBE states of a free atom in the DFT code (1 atoms): 13 s on 8 vCPUs (AMD EPYC).", "RPBE points that settle a minimum, and its search for lower states, in the DFT code, 3 runs (81 atoms): 36 to 47 s each on one H100.", "RPBE points that settle a saddle, and its search for lower states, in the DFT code, 4 runs (81 atoms): 36 to 159 s each on one H100."]}